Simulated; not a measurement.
{"formula": "Zr3O", "space_group": "R-3c", "property": "core-level shift in X-ray photoemission", "of": {"line": "O 1s", "reference": "IrO₂, in space group 136"}, "method": {"name": "r²SCAN without spin–orbit coupling, with a core electron lifted to the Fermi level on one atom in a supercell of 32 atoms, and the valence electrons relaxed (ΔSCF). Our own script subtracts the reference crystal's result", "program": "VASP 6.6.1", "known_error": "In our tests on 43 lines of metals it missed the measured shifts by 0.3 eV on average, and Pd's and Pt's in intermetallics were about 0.6 too high."}, "notes": ["A positive shift is a higher binding energy than the reference's. The initial-state part is from the level's depth in the ground state, and the screening part is positive where the hole is screened less well than in the reference. Satellites, vibrations and surfaces are left out.", "The level's depth is from the crystal's own cell, and the screening part from two runs of the supercell with the same settings, with the hole and without. There the hole's atom is a species of its own, and the others may have softer PAW files.", "The reference was calculated at its measured structure."], "structure": {"cell": {"a": 5.656, "c": 15.583}, "sites": [["Zr", "18e", 0.3418, 0, 0.25], ["O", "6b", 0, 0, 0]], "relaxed_in": "r²SCAN", "starting_structure": "a measured one from the Crystallography Open Database"}, "values": {"binding_energy_from_the_fermi_level_eV": 531.72, "binding_energy_shift_eV": 1.72, "initial_state_part_eV": 1.15, "screening_part_eV": 0.58, "counted_from": "the Fermi level", "reference_counted_from": "the Fermi level"}, "ground_state": {"method": "r²SCAN", "program": "our DFT code", "energy_above_hull_meV_per_atom": 0, "magnetic_order": "none"}, "run_times": {"this_property": ["VASP, r²SCAN ground state with its core levels, 2 runs: 61 s (6 atoms, 1,408 k-points) and 93 s (8 atoms, 9×9×9 k-mesh) on 16 vCPUs (AMD EPYC).", "VASP, r²SCAN ΔSCF core-level binding energy from a ground state and a core-hole run, 2 runs: 5.0 min (32 atoms, 50 k-points) and 15 min (48 atoms, 75 k-points) on 16 vCPUs (Intel Xeon).", "Together these used 6.0 vCPU-hours.", "Its runs, timed or not, include those on its reference."]}}